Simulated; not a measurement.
{"formula": "LaAcCu2Ge2", "space_group": "P-3m1", "property": "relaxed structure and formation energy", "method": {"name": "r²SCAN", "program": "dft", "known_error": "On alloys and other crystals with few anions or none in our tests, it missed measured formation enthalpies by 0.05 eV per atom and volumes by 1.5% on average."}, "notes": ["A learned potential took the relaxation's first steps, and DFT finished it. No distortion of lower symmetry was looked for, except any that an order of spins or orbitals brings, so the crystal may be unstable against one.", "The values with spin–orbit coupling rest on a further run, with no atom moved. All the others leave it out.", "The hull is built from a list of measured and predicted phases of these elements, in the same method. Most of those were relaxed by a learned potential and then loosely by DFT, which in a few left the potential's cell as it was.", "In our tests the cohesive energies of 22 transition metals missed by 0.4 eV per atom on average, and a compound carries its elements' errors in proportion.", "The states at the Fermi level are averaged over about 0.1 eV.", "The formation energy is relative to double hcp La, fcc Ac, fcc Cu and diamond Ge.", "Our list of phases has no other structure of this formula, so none was compared.", "Actinium has no stable isotope, so this crystal is radioactive."], "values": {"formation_energy_eV_per_atom": -0.71, "energy_above_hull_meV_per_atom": 1, "cohesive_energy_eV_per_atom": 4.54, "band_gap_eV": 0.0, "states_at_fermi_level_per_eV_per_atom": 0.21, "unenhanced_sommerfeld_coefficient_mJ_per_K2_per_mol_of_atoms": 0.49, "density_g_per_cm3": 7.69, "volume_Å3_per_atom": 22.98, "magnetic_order": "none", "formation_energy_with_spin_orbit_eV_per_atom": -0.712, "band_gap_with_spin_orbit_eV": 0.0, "states_at_fermi_level_with_spin_orbit_per_eV_per_atom": 0.21, "dimensions_of_bonding": 3, "is_polar": false, "nearest_neighbours_Å": {"Cu–Ge": 2.51, "La–Cu": 3.22, "Ac–Ge": 3.33}, "neighbours": {"La": "6 Cu at 3.22 Å and 6 Ge at 3.23 Å", "Ac": "6 Ge at 3.33 Å and 6 Cu at 3.34 Å", "Cu": "3 Ge at 2.51 Å, 3 La at 3.22 Å and 3 Ac at 3.34 Å", "Ge": "3 Cu at 2.51 Å, 3 La at 3.23 Å and 3 Ac at 3.33 Å"}, "lowest_mixture_of_other_formulas": [{"formula": "AcCuGe", "space_group": "P6_3/mmc", "share_of_atoms": 0.5, "formation_energy_eV_per_atom": -0.678, "structure_is_by_analogy": true}, {"formula": "LaCuGe", "space_group": "P6_3/mmc", "share_of_atoms": 0.5, "formation_energy_eV_per_atom": -0.743, "structure_is_by_analogy": true}], "energy_above_that_mixture_meV_per_atom": 1}, "structure": {"cell": {"a": 4.342, "c": 8.445}, "sites": [["La", "1a", 0, 0, 0], ["Ac", "1b", 0, 0, 0.5], ["Cu", "2d", "1/3", "2/3", 0.2394], ["Ge", "2d", "1/3", "2/3", 0.7597]], "relaxed_in": "r²SCAN", "before_relaxation": {"source": "a calculated one from the Alexandria database", "space_group": "P-3m1", "cell": {"a": 4.385, "c": 8.332}, "sites": [["La", "1a", 0, 0, 0], ["Ac", "1b", 0, 0, 0.5], ["Cu", "2d", "1/3", "2/3", 0.238], ["Ge", "2d", "1/3", "2/3", 0.7612]]}}, "notes_on_the_results": {"notes": ["The relaxed crystal is itself among the listed phases, one from Alexandria.", "No lower state came from starting with parallel spins.", "Its electrons could fill whole bands, but these overlap the next by at least 0.81 eV."]}, "run_times": {"relaxation_and_ground_state": ["The learned potential PET-MAD, first guess at the structure, which DFT may not use (6 atoms): 20 s on 4 vCPUs (Intel Xeon).", "r²SCAN single point, 5 runs (6 atoms): from 38 s (288 k-points, light settings) to 1.7 min (288 k-points, spin-polarised, light settings) on 4 vCPUs (Intel Xeon), summing to 5.0 min.", "r²SCAN relaxation (6 atoms, 375 k-points, 5 steps): 91 s on 4 vCPUs (Intel Xeon).", "r²SCAN single point with band energies (6 atoms, 405 k-points, bands at 208 k-points): 46 s on 4 vCPUs (Intel Xeon).", "r²SCAN single point with density of states (6 atoms, 196 k-points, 1,568-point k-mesh for the density of states): 31 s on 4 vCPUs (Intel Xeon).", "r²SCAN+SOC single point with density of states (6 atoms, 196 k-points, 1,568-point k-mesh for the density of states): 83 s on 16 vCPUs (Intel Xeon).", "Together these used 55 vCPU-minutes."]}}